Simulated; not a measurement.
{"material": "amorphous Hf₀.₅Si₀.₅O₁.₄₅N₀.₃₆ on Si", "family": "amorphous insulators on silicon, germanium and other cubic channels", "design": {"channel": "Si", "host": "Hf", "guest": "Si", "share": 0.5, "nitrogen": 0.2}, "what": "one periodic stack of amorphous Hf₀.₅Si₀.₅O₁.₄₅N₀.₃₆ and Si(001), with two interfaces", "formula": "Hf21N18O73Si109", "method": "A stack is periodic, with two abrupt interfaces on Si(001), and has no native oxide, interlayer, hydrogen or fixed charge. The insulator has just enough extra anions to take the electrons of the faces' cut bonds. The insulator was melted and quenched between the faces by the learned potential PET-MAD, with every mass set to 25 u, under restraints that keep the channel whole, its back bonds free of anions, the anions apart and the film unpolarised. Then r²SCAN relaxed it for up to about eight steps at one k-point, with the channel's inner planes held, and lined up the two sides by the potentials at their atoms. The insulator's edges are medians over 6 cells of the glass alone, which PET-MAD quenched and r²SCAN relaxed. They are from PBE0 with 1/ε∞ of exact exchange, in one snapshot of PET-MAD's zero-point and 300 K vibrations. The channel's edges are HSE06's at r²SCAN's lattice, with the valence edge raised as spin–orbit coupling raises r²SCAN's. The code is our DFT code, but for the channel's lattice and spin–orbit shift and the glass's ε∞, which are VASP's.", "check_against_measurements": {"summary": "This method failed its check, against internal photoemission from one group on 12 channels and photoemission from seven groups on silicon. Between channels, a change in the insulator's conduction edge over the channel's valence edge was 0.68 eV off (root mean square), where 0.5 was allowed and predicting no change gives 0.70. A change of insulator was 0.69 eV off for electrons, against 0.64, and 0.87 for holes, against 0.92. Without silica, both were about twice as far off as predicting no change. Against internal photoemission, the conduction edges of insulators other than silica lay 0.5 eV too low on silicon, on average, and 0.5 eV too high on germanium. Barriers for holes were 0.7 eV too high on average, and Al₂O₃'s and HfO₂'s on silicon 0.9 to 2.3 eV too high. Nine of the alloy channels weren't compared, SiGe among them. The channel's gap, which the barrier for electrons subtracts, is unchecked, as are the density, the permittivity and the bonds.", "properties": {}}, "caveats": ["The potential feels no long-range field, and it sets where the ions near the interface end up, and so the interface's dipole. Melting eight pairs again in r²SCAN moved their mean barriers by up to 0.7 eV, and the standard errors leave that out.", "A stack has a gap if r²SCAN gives it over 0.3 eV at its one k-point. The others are averaged in, and the mean is unsound if they are the majority.", "By our own rule, a cell is partly crystallised if its cations' strongest Bragg peak is over half a perfect crystal's. Glassy ones have 0.15 to 0.4 of it, and some lie between.", "The hybrid's gaps of these glasses can miss those of real films by about 2 eV either way. Silica's is 9.9 eV against a measured 8.9 (Afanas'ev and Stesmans, 2000)."], "against_photoemission": "This very pair wasn't compared. In the check's Si₀.₅₇Hf₀.₄₃O₁.₂₆N₀.₄₉ on Si, the insulator's conduction edge over the channel's valence edge is 0.38 eV above one group's measured value, and the barrier for holes is 0.60 eV above one group's measured value. Nitrogen moves the valence edge, and this design may miss by another amount.", "this_stack": {"electron_barrier_ev": 3.036, "hole_barrier_ev": 1.644, "r2scan_gap_at_one_k_point_ev": 0.332}, "mean_of_all_stacks": {"electron_barrier_ev": 1.778, "hole_barrier_ev": 2.904, "percent_with_a_gap": 80.0}, "partly_crystallised": false, "strongest_bragg_peak_of_the_cations": 0.195, "mean_atom_of_the_channel_faces": {"bonds_to_insulator_anions": 1.812, "bonds_to_insulator_cations": 0.0, "bonds_along_the_face": 0.125, "share_with_under_four_bonds": 0.062}, "largest_force_left_ev_angstrom": 0.338, "quench_ps": 13.8, "structure_from_learned_potential": {"lattice_angstrom": [[10.88, 0.0, 0.0], [0.0, 10.88, 0.0], [0.0, 0.0, 31.36]], "sites_fractional": [["Si", 0.0264, 0.0265, 0.4404], ["Si", 0.227, 0.2319, 0.4445], ["Si", 0.0249, 0.5293, 0.4355], ["Si", 0.2259, 0.7429, 0.433], ["Si", 0.545, 0.0369, 0.4297], ["Si", 0.6903, 0.2071, 0.4341], ["Si", 0.518, 0.5314, 0.425], ["Si", 0.7211, 0.7395, 0.4264], ["Si", 0.1274, 0.3745, 0.3948], ["Si", 0.3692, 0.1273, 0.396], ["Si", 0.1244, 0.8887, 0.3908], ["Si", 0.3691, 0.6379, 0.3873], ["Si", 0.6212, 0.3709, 0.3896], ["Si", 0.8731, 0.1288, 0.3963], ["Si", 0.6213, 0.8829, 0.3839], ["Si", 0.878, 0.6287, 0.3909], ["Si", 0.9981, 0.2525, 0.3502], ["Si", 0.2546, 0.0034, 0.3478], ["Si", 0.0015, 0.7566, 0.348], ["Si", 0.2491, 0.4976, 0.348], ["Si", 0.4922, 0.2477, 0.3479], ["Si", 0.7593, 0.006, 0.3468], ["Si", 0.4979, 0.7529, 0.344], ["Si", 0.7521, 0.4991, 0.3479], ["Si", 0.125, 0.125, 0.3036], ["Si", 0.375, 0.375, 0.3036], ["Si", 0.125, 0.625, 0.3036], ["Si", 0.375, 0.875, 0.3036], ["Si", 0.625, 0.125, 0.3036], ["Si", 0.875, 0.375, 0.3036], ["Si", 0.625, 0.625, 0.3036], ["Si", 0.875, 0.875, 0.3036], ["Si", 0.0, 0.0, 0.2602], ["Si", 0.25, 0.25, 0.2602], ["Si", 0.0, 0.5, 0.2602], ["Si", 0.25, 0.75, 0.2602], ["Si", 0.5, 0.0, 0.2602], ["Si", 0.75, 0.25, 0.2602], ["Si", 0.5, 0.5, 0.2602], ["Si", 0.75, 0.75, 0.2602], ["Si", 0.125, 0.375, 0.2168], ["Si", 0.375, 0.125, 0.2168], ["Si", 0.125, 0.875, 0.2168], ["Si", 0.375, 0.625, 0.2168], ["Si", 0.625, 0.375, 0.2168], ["Si", 0.875, 0.125, 0.2168], ["Si", 0.625, 0.875, 0.2168], ["Si", 0.875, 0.625, 0.2168], ["Si", 0.0, 0.25, 0.1735], ["Si", 0.25, 0.0, 0.1735], ["Si", 0.0, 0.75, 0.1735], ["Si", 0.25, 0.5, 0.1735], ["Si", 0.5, 0.25, 0.1735], ["Si", 0.75, 0.0, 0.1735], ["Si", 0.5, 0.75, 0.1735], ["Si", 0.75, 0.5, 0.1735], ["Si", 0.125, 0.125, 0.1301], ["Si", 0.375, 0.375, 0.1301], ["Si", 0.125, 0.625, 0.1301], ["Si", 0.375, 0.875, 0.1301], ["Si", 0.625, 0.125, 0.1301], ["Si", 0.875, 0.375, 0.1301], ["Si", 0.625, 0.625, 0.1301], ["Si", 0.875, 0.875, 0.1301], ["Si", 0.01, 0.9883, 0.088], ["Si", 0.2482, 0.2525, 0.0873], ["Si", 0.003, 0.4995, 0.085], ["Si", 0.2534, 0.7481, 0.0856], ["Si", 0.498, 0.9969, 0.0827], ["Si", 0.7467, 0.2499, 0.0883], ["Si", 0.5094, 0.4953, 0.0868], ["Si", 0.7506, 0.7426, 0.0829], ["Si", 0.131, 0.3764, 0.0408], ["Si", 0.3588, 0.1237, 0.0422], ["Si", 0.1319, 0.8667, 0.0391], ["Si", 0.3741, 0.6104, 0.0444], ["Si", 0.636, 0.3756, 0.0408], ["Si", 0.8736, 0.1145, 0.0523], ["Si", 0.6269, 0.8692, 0.0358], ["Si", 0.875, 0.6083, 0.0376], ["Si", 0.9928, 0.2386, 0.0095], ["Si", 0.1973, 0.0388, 0.9963], ["Si", 0.9932, 0.7467, 0.9971], ["Si", 0.2821, 0.4727, 0.9944], ["Si", 0.4829, 0.2645, 0.0064], ["Si", 0.7964, 0.9744, 0.0015], ["Si", 0.495, 0.7273, 0.0007], ["Si", 0.793, 0.4472, 0.9885], ["O", 0.3957, 0.1704, 0.9134], ["O", 0.4138, 0.4431, 0.7408], ["O", 0.9083, 0.0847, 0.7016], ["O", 0.725, 0.9303, 0.5383], ["Si", 0.3086, 0.3132, 0.6342], ["O", 0.7349, 0.8189, 0.4704], ["Hf", 0.607, 0.7698, 0.6993], ["N", 0.2481, 0.5464, 0.7046], ["N", 0.1524, 0.3427, 0.6468], ["O", 0.2599, 0.9959, 0.9501], ["Hf", 0.9191, 0.5952, 0.8131], ["O", 0.955, 0.9583, 0.7688], ["O", 0.0305, 0.4357, 0.5741], ["O", 0.4643, 0.5006, 0.4723], ["O", 0.0786, 0.2102, 0.8139], ["N", 0.9391, 0.8951, 0.8925], ["O", 0.281, 0.7897, 0.4786], ["O", 0.1307, 0.6097, 0.8722], ["Si", 0.7612, 0.2017, 0.866], ["Hf", 0.4197, 0.0033, 0.6479], ["O", 0.089, 0.1995, 0.572], ["O", 0.5825, 0.7401, 0.7643], ["N", 0.1151, 0.1395, 0.4653], ["O", 0.4789, 0.419, 0.5401], ["O", 0.3571, 0.6412, 0.8733], ["Si", 0.3485, 0.048, 0.8202], ["O", 0.5854, 0.7296, 0.8556], ["O", 0.76, 0.7681, 0.9307], ["Hf", 0.597, 0.8086, 0.9108], ["N", 0.7319, 0.5815, 0.8138], ["Si", 0.399, 0.5175, 0.6905], ["O", 0.2451, 0.0232, 0.7842], ["Hf", 0.3375, 0.9251, 0.7422], ["O", 0.3761, 0.1814, 0.6402], ["O", 0.5632, 0.1851, 0.9715], ["Si", 0.5386, 0.1243, 0.9257], ["O", 0.7468, 0.8403, 0.8129], ["O", 0.3856, 0.9422, 0.5916], ["O", 0.9564, 0.4742, 0.4778], ["O", 0.2392, 0.7812, 0.7506], ["N", 0.9975, 0.4262, 0.8211], ["Hf", 0.4582, 0.7762, 0.5849], ["O", 0.6189, 0.1922, 0.8892], ["O", 0.9979, 0.7737, 0.8168], ["O", 0.541, 0.84, 0.6416], ["O", 0.8768, 0.4917, 0.691], ["O", 0.3218, 0.298, 0.4794], ["Si", 0.8469, 0.2108, 0.7205], ["O", 0.9601, 0.8363, 0.7022], ["Hf", 0.2003, 0.6751, 0.5209], ["Hf", 0.9149, 0.5242, 0.5356], ["Hf", 0.6971, 0.5069, 0.8783], ["N", 0.5396, 0.7654, 0.5248], ["O", 0.7938, 0.0493, 0.9568], ["Hf", 0.5761, 0.3229, 0.7563], ["O", 0.744, 0.4318, 0.531], ["N", 0.0687, 0.1235, 0.9815], ["Si", 0.1119, 0.569, 0.923], ["N", 0.4179, 0.4186, 0.649], ["Hf", 0.8879, 0.842, 0.526], ["O", 0.7829, 0.6604, 0.5338], ["O", 0.8733, 0.6348, 0.8784], ["Hf", 0.6099, 0.5916, 0.5248], ["O", 0.1624, 0.3827, 0.7548], ["Si", 0.2714, 0.488, 0.7542], ["Hf", 0.049, 0.3019, 0.8714], ["Si", 0.2741, 0.0751, 0.906], ["O", 0.7523, 0.4872, 0.9416], ["O", 0.8078, 0.2767, 0.676], ["Hf", 0.4405, 0.3289, 0.8637], ["N", 0.7249, 0.1955, 0.7533], ["Si", 0.6573, 0.7163, 0.808], ["O", 0.7085, 0.4506, 0.6297], ["Hf", 0.9603, 0.0549, 0.9278], ["Si", 0.724, 0.2785, 0.5321], ["Si", 0.9021, 0.7492, 0.9109], ["Si", 0.0442, 0.3242, 0.7837], ["Hf", 0.0812, 0.4674, 0.6893], ["O", 0.546, 0.9798, 0.4782], ["N", 0.5129, 0.4761, 0.9014], ["O", 0.377, 0.1885, 0.8292], ["O", 0.2622, 0.569, 0.7975], ["Si", 0.2546, 0.5579, 0.849], ["N", 0.2631, 0.5509, 0.9463], ["O", 0.4898, 0.1686, 0.7434], ["N", 0.1252, 0.6368, 0.4496], ["N", 0.9703, 0.6291, 0.7478], ["O", 0.2828, 0.964, 0.6844], ["O", 0.7691, 0.6979, 0.6867], ["Hf", 0.6122, 0.0405, 0.76], ["O", 0.6344, 0.2594, 0.5723], ["O", 0.0251, 0.627, 0.6641], ["O", 0.468, 0.9754, 0.7988], ["O", 0.3125, 0.9865, 0.8668], ["O", 0.9666, 0.9569, 0.5648], ["O", 0.6709, 0.2457, 0.4841], ["O", 0.6301, 0.624, 0.443], ["O", 0.5482, 0.9788, 0.9224], ["O", 0.5561, 0.5946, 0.5847], ["O", 0.6467, 0.4285, 0.7112], ["O", 0.96, 0.295, 0.7411], ["Si", 0.4078, 0.5822, 0.9184], ["O", 0.1486, 0.1497, 0.8977], ["Hf", 0.999, 0.1022, 0.5298], ["O", 0.7518, 0.3484, 0.8564], ["Si", 0.8842, 0.9521, 0.7216], ["N", 0.9603, 0.9541, 0.4813], ["O", 0.2726, 0.411, 0.8598], ["O", 0.5108, 0.9427, 0.7132], ["O", 0.056, 0.4317, 0.9195], ["O", 0.8558, 0.2107, 0.5321], ["Si", 0.1246, 0.331, 0.5916], ["Hf", 0.0611, 0.7901, 0.7572], ["Hf", 0.8866, 0.935, 0.8295], ["O", 0.3873, 0.3661, 0.9851], ["O", 0.4859, 0.6357, 0.6876], ["O", 0.0173, 0.6885, 0.534], ["O", 0.2982, 0.7037, 0.572], ["O", 0.9062, 0.8722, 0.9897], ["N", 0.9017, 0.1894, 0.8898], ["N", 0.018, 0.6874, 0.9457], ["Hf", 0.5538, 0.4101, 0.6013], ["O", 0.8908, 0.331, 0.9859], ["O", 0.2541, 0.5043, 0.5141], ["Si", 0.7553, 0.4162, 0.6765], ["O", 0.7604, 0.0847, 0.8329], ["Si", 0.3704, 0.4197, 0.505], ["N", 0.4842, 0.6995, 0.9481], ["Si", 0.908, 0.6498, 0.6967], ["Si", 0.6265, 0.879, 0.5049], ["O", 0.276, 0.3376, 0.5825], ["O", 0.7373, 0.9286, 0.7254], ["O", 0.5357, 0.3771, 0.8152]]}, "structure_after_r2scan": {"lattice_angstrom": [[10.88, 0.0, 0.0], [0.0, 10.88, 0.0], [0.0, 0.0, 31.36]], "sites_fractional": [["Si", 0.0299, 0.0305, 0.4443], ["Si", 0.2333, 0.236, 0.448], ["Si", 0.0293, 0.5328, 0.4375], ["Si", 0.2345, 0.7446, 0.4337], ["Si", 0.5532, 0.0433, 0.4314], ["Si", 0.6976, 0.2151, 0.4348], ["Si", 0.5198, 0.5326, 0.4241], ["Si", 0.7183, 0.736, 0.4306], ["Si", 0.132, 0.3769, 0.3965], ["Si", 0.3745, 0.1296, 0.398], ["Si", 0.1245, 0.8914, 0.392], ["Si", 0.3745, 0.6433, 0.3854], ["Si", 0.6272, 0.3747, 0.3886], ["Si", 0.8768, 0.1314, 0.3965], ["Si", 0.6249, 0.8833, 0.3863], ["Si", 0.8777, 0.6309, 0.393], ["Si", 0.0027, 0.2545, 0.3509], ["Si", 0.2563, 0.006, 0.3492], ["Si", 0.0017, 0.7573, 0.3492], ["Si", 0.2507, 0.4997, 0.3487], ["Si", 0.4948, 0.2496, 0.3485], ["Si", 0.7612, 0.0063, 0.3478], ["Si", 0.5027, 0.7589, 0.344], ["Si", 0.7559, 0.5025, 0.3479], ["Si", 0.125, 0.125, 0.3036], ["Si", 0.375, 0.375, 0.3036], ["Si", 0.125, 0.625, 0.3036], ["Si", 0.375, 0.875, 0.3036], ["Si", 0.625, 0.125, 0.3036], ["Si", 0.875, 0.375, 0.3036], ["Si", 0.625, 0.625, 0.3036], ["Si", 0.875, 0.875, 0.3036], ["Si", 0.0, 0.0, 0.2602], ["Si", 0.25, 0.25, 0.2602], ["Si", 0.0, 0.5, 0.2602], ["Si", 0.25, 0.75, 0.2602], ["Si", 0.5, 0.0, 0.2602], ["Si", 0.75, 0.25, 0.2602], ["Si", 0.5, 0.5, 0.2602], ["Si", 0.75, 0.75, 0.2602], ["Si", 0.125, 0.375, 0.2168], ["Si", 0.375, 0.125, 0.2168], ["Si", 0.125, 0.875, 0.2168], ["Si", 0.375, 0.625, 0.2168], ["Si", 0.625, 0.375, 0.2168], ["Si", 0.875, 0.125, 0.2168], ["Si", 0.625, 0.875, 0.2168], ["Si", 0.875, 0.625, 0.2168], ["Si", 0.0, 0.25, 0.1735], ["Si", 0.25, 0.0, 0.1735], ["Si", 0.0, 0.75, 0.1735], ["Si", 0.25, 0.5, 0.1735], ["Si", 0.5, 0.25, 0.1735], ["Si", 0.75, 0.0, 0.1735], ["Si", 0.5, 0.75, 0.1735], ["Si", 0.75, 0.5, 0.1735], ["Si", 0.125, 0.125, 0.1301], ["Si", 0.375, 0.375, 0.1301], ["Si", 0.125, 0.625, 0.1301], ["Si", 0.375, 0.875, 0.1301], ["Si", 0.625, 0.125, 0.1301], ["Si", 0.875, 0.375, 0.1301], ["Si", 0.625, 0.625, 0.1301], ["Si", 0.875, 0.875, 0.1301], ["Si", 0.0104, 0.9878, 0.0879], ["Si", 0.2477, 0.2519, 0.0876], ["Si", 0.001, 0.4997, 0.0854], ["Si", 0.2544, 0.7479, 0.0854], ["Si", 0.4969, 0.997, 0.0835], ["Si", 0.7463, 0.2491, 0.0884], ["Si", 0.5107, 0.4931, 0.0864], ["Si", 0.7504, 0.7417, 0.0834], ["Si", 0.127, 0.3749, 0.0418], ["Si", 0.3544, 0.1184, 0.0428], ["Si", 0.1314, 0.8652, 0.0384], ["Si", 0.3751, 0.6089, 0.0445], ["Si", 0.6325, 0.3685, 0.0396], ["Si", 0.8725, 0.1135, 0.0527], ["Si", 0.6284, 0.8714, 0.0371], ["Si", 0.8683, 0.6043, 0.0381], ["Si", 0.9896, 0.2371, 0.0098], ["Si", 0.1948, 0.0374, 0.9949], ["Si", 0.9886, 0.7409, 0.9989], ["Si", 0.2798, 0.4688, 0.9963], ["Si", 0.4769, 0.2556, 0.0066], ["Si", 0.7963, 0.9731, 0.0023], ["Si", 0.4943, 0.7331, 0.001], ["Si", 0.7862, 0.4414, 0.9878], ["O", 0.3876, 0.1714, 0.9115], ["O", 0.4354, 0.4798, 0.7503], ["O", 0.9306, 0.1159, 0.7111], ["O", 0.7386, 0.944, 0.5403], ["Si", 0.324, 0.3325, 0.6427], ["O", 0.7401, 0.8153, 0.4741], ["Hf", 0.6202, 0.7995, 0.7039], ["N", 0.2618, 0.5601, 0.7092], ["N", 0.1665, 0.3619, 0.6491], ["O", 0.2491, 0.0012, 0.9463], ["Hf", 0.9178, 0.6009, 0.8123], ["O", 0.9482, 0.977, 0.7793], ["O", 0.0563, 0.4577, 0.5761], ["O", 0.4293, 0.4837, 0.4598], ["O", 0.0703, 0.2232, 0.814], ["N", 0.9439, 0.8778, 0.897], ["O", 0.2923, 0.7934, 0.4785], ["O", 0.1279, 0.6169, 0.8754], ["Si", 0.7488, 0.1841, 0.8631], ["Hf", 0.4355, 0.0204, 0.6509], ["O", 0.1149, 0.2254, 0.5698], ["O", 0.5961, 0.7607, 0.7694], ["N", 0.1193, 0.144, 0.4667], ["O", 0.4936, 0.4495, 0.5335], ["O", 0.3539, 0.6583, 0.879], ["Si", 0.3385, 0.0776, 0.8159], ["O", 0.5867, 0.6742, 0.8591], ["O", 0.7556, 0.7623, 0.9321], ["Hf", 0.6042, 0.8031, 0.9047], ["N", 0.7334, 0.5695, 0.8076], ["Si", 0.4169, 0.5403, 0.6972], ["O", 0.245, 0.0548, 0.7764], ["Hf", 0.3422, 0.938, 0.7425], ["O", 0.3895, 0.1997, 0.6486], ["O", 0.5485, 0.169, 0.9711], ["Si", 0.5297, 0.1172, 0.9237], ["O", 0.7281, 0.8312, 0.8355], ["O", 0.4047, 0.9617, 0.5935], ["O", 0.9635, 0.484, 0.481], ["O", 0.2368, 0.8013, 0.7559], ["N", 0.0026, 0.4398, 0.8209], ["Hf", 0.4672, 0.7928, 0.589], ["O", 0.617, 0.196, 0.8914], ["O", 0.9825, 0.7817, 0.8191], ["O", 0.5549, 0.8573, 0.6451], ["O", 0.8756, 0.5082, 0.6866], ["O", 0.3156, 0.2954, 0.4873], ["Si", 0.8656, 0.2445, 0.7241], ["O", 0.9757, 0.8763, 0.7088], ["Hf", 0.2139, 0.6852, 0.5235], ["Hf", 0.931, 0.5373, 0.5394], ["Hf", 0.6822, 0.4959, 0.8766], ["N", 0.5511, 0.7811, 0.5297], ["O", 0.7962, 0.0476, 0.9575], ["Hf", 0.6134, 0.3679, 0.7664], ["O", 0.7589, 0.4465, 0.5339], ["N", 0.0656, 0.1208, 0.9833], ["Si", 0.1061, 0.5602, 0.924], ["N", 0.4323, 0.4393, 0.656], ["Hf", 0.9032, 0.8572, 0.5335], ["O", 0.8006, 0.6754, 0.5435], ["O", 0.8625, 0.6244, 0.8784], ["Hf", 0.6305, 0.6122, 0.5306], ["O", 0.1912, 0.394, 0.7623], ["Si", 0.2872, 0.5099, 0.7596], ["Hf", 0.0005, 0.3014, 0.8682], ["Si", 0.256, 0.0869, 0.9029], ["O", 0.7447, 0.4792, 0.9408], ["O", 0.8134, 0.2914, 0.6782], ["Hf", 0.4329, 0.3366, 0.8695], ["N", 0.7514, 0.2379, 0.76], ["Si", 0.6587, 0.7065, 0.8118], ["O", 0.6995, 0.4501, 0.6291], ["Hf", 0.9621, 0.0386, 0.928], ["Si", 0.7326, 0.2942, 0.5336], ["Si", 0.8971, 0.7334, 0.9124], ["Si", 0.0622, 0.3439, 0.7844], ["Hf", 0.0946, 0.4856, 0.6925], ["O", 0.56, 0.9896, 0.4802], ["N", 0.5039, 0.4759, 0.9086], ["O", 0.3666, 0.2162, 0.8278], ["O", 0.2647, 0.5971, 0.8011], ["Si", 0.2553, 0.5771, 0.852], ["N", 0.2569, 0.5477, 0.9488], ["O", 0.5139, 0.2219, 0.7552], ["N", 0.1341, 0.6383, 0.4488], ["N", 0.9759, 0.641, 0.7479], ["O", 0.2967, 0.9667, 0.6831], ["O", 0.7827, 0.7274, 0.6902], ["Hf", 0.6207, 0.0806, 0.7653], ["O", 0.6295, 0.275, 0.5697], ["O", 0.0342, 0.6431, 0.6667], ["O", 0.461, 0.0035, 0.7978], ["O", 0.2887, 0.01, 0.8603], ["O", 0.9818, 0.9772, 0.57], ["O", 0.6889, 0.2609, 0.4842], ["O", 0.6253, 0.6212, 0.4496], ["O", 0.5456, 0.9733, 0.9161], ["O", 0.5601, 0.6073, 0.588], ["O", 0.6538, 0.4519, 0.7125], ["O", 0.9862, 0.3359, 0.7377], ["Si", 0.403, 0.5873, 0.9223], ["O", 0.1268, 0.1591, 0.8988], ["Hf", 0.0112, 0.1201, 0.5337], ["O", 0.7967, 0.3302, 0.8642], ["Si", 0.8946, 0.9845, 0.7298], ["N", 0.9669, 0.9639, 0.4865], ["O", 0.2824, 0.4326, 0.8597], ["O", 0.5204, 0.973, 0.7164], ["O", 0.0487, 0.4241, 0.9159], ["O", 0.864, 0.2244, 0.5374], ["Si", 0.1508, 0.3519, 0.5933], ["Hf", 0.0588, 0.8081, 0.7608], ["Hf", 0.8757, 0.9384, 0.8376], ["O", 0.3798, 0.3576, 0.9866], ["O", 0.4963, 0.6644, 0.6943], ["O", 0.0315, 0.7009, 0.5351], ["O", 0.3064, 0.7223, 0.5742], ["O", 0.9047, 0.8688, 0.9912], ["N", 0.8865, 0.1221, 0.8773], ["N", 0.0079, 0.6717, 0.9486], ["Hf", 0.5431, 0.4222, 0.5999], ["O", 0.8883, 0.3277, 0.9848], ["O", 0.2601, 0.5125, 0.5182], ["Si", 0.7537, 0.4278, 0.6756], ["O", 0.7105, 0.0831, 0.8262], ["Si", 0.3727, 0.4277, 0.5036], ["N", 0.4865, 0.7083, 0.9484], ["Si", 0.9111, 0.6553, 0.6975], ["Si", 0.6394, 0.8902, 0.5078], ["O", 0.3081, 0.3564, 0.589], ["O", 0.7464, 0.9625, 0.7316], ["O", 0.5742, 0.3863, 0.8329]]}, "definitions": "The barrier for holes is the channel's valence edge less the insulator's, and that for electrons is the insulator's conduction edge less the channel's. By our own rule, the glass's valence edge passes over one filled level for every 20 anions, which in oxides usually puts it 0.2 to 0.7 eV under the highest, and with nitrogen can put it further. Its conduction edge passes over up to as many empty levels that are spread over fewer than ten atoms.", "run_times": ["r²SCAN and HSE06 on the channel's crystal in our DFT code (8 atoms): 26 s on 16 vCPUs (Intel Xeon).", "melt, quench and vibrations of the glass with PET-MAD, 6 runs (107 atoms): 2,197 to 2,683 s each on 4 vCPUs (AMD EPYC).", "r²SCAN relaxation of the glass in our DFT code, 6 runs (107 atoms): 166 to 1,080 s each on 16 vCPUs (AMD EPYC, Intel Xeon).", "levels of the glass in our DFT code, once with HSE06 and twice with dielectric-dependent PBE0, 6 runs (107 atoms): 377 to 903 s each on 16 vCPUs (AMD EPYC, Intel Xeon).", "melt and quench of the insulator on the channel with PET-MAD, 10 runs (221 atoms): 871 to 4,599 s each on 16 vCPUs (AMD EPYC).", "r²SCAN relaxation of the stack in our DFT code, 10 runs (221 atoms): 162 to 414 s each on 16 vCPUs (AMD EPYC, Intel Xeon)."]}